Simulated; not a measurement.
{"formula": "Sr3ZnNiO6", "space_group": "R-3c", "property": "orbital make-up of the electronic states", "method": {"name": "r²SCAN+U (U = 2.4 eV on Ni), with Löwdin's projections of the states", "program": "our DFT code", "known_error": "In our tests on eleven compounds of Cr to Ni, VASP's U, which acts on other orbitals than our DFT code's, gave the d states 1 to 9 points more of the valence edge, in one made the lowest empty state another band's, and moved the d states' centre up by up to 0.4 eV and the anion's p down by up to 0.6 in the five where those were compared, while another choice of orbitals often changes a share by 10 to 60% of itself."}, "notes": ["Our DFT code projects the states on free atoms' orbitals, made orthogonal by Löwdin's method, and our own script averages over energy, so counts and shares are approximate.", "A shell's centre is the mean energy of the middle 80% of its filled states, over all its element's atoms, and its marks are the means around their 10% and 90% points. Its count includes its share of the bonds, so a formally empty shell has one too.", "What a shell has below the lowest energy that is counted, as in the 2s bands of N, O and F, is left out, so its count can be short.", "In our tests against measurement (in arXiv:1505.05245 and arXiv:2007.11150), r²SCAN put the d states of Zn and Cd 1.6 to 3.2 eV too high.", "Energies are from the valence-band top, and states are counted down to −12 eV, or −17 for Zn 3d. A shell may have gaps between its marks, so its centre is a mean and needn't be a level. Weight in a distant band can pull a mark far out, and the centre too.", "The U lowers the filled states of the shell that it acts on and raises the empty ones, so these figures depend on its size.", "The shares of the highest filled and the lowest empty state are means over any states that are degenerate with them. Those within 0.3 eV can differ, since a flatter band nearby can outweigh that state.", "The rest of the states lies in shells that aren't named, such as most elements' outer s, or in no orbital, as between the atoms. Most metals' empty p shells aren't projected on, so their neighbours' counts and shares take in part of that weight.", "The empty d shell of Sr is projected on for the shares, and not for the counts.", "The d shell of Sr is wide enough to take in part of the neighbours' states, so its weight in the filled states can be too high.", "The remaining notes are on the crystal's structure and ground state.", "In a compound of low-spin Fe, Co or Ni without moments, the gap in r²SCAN+U can be too wide as well as too narrow."], "structure": {"cell": {"a": 9.498, "c": 10.833}, "sites": [["Sr", "18e", 0.3652, 0, 0.25], ["Zn", "6a", 0, 0, 0.25], ["Ni", "6b", 0, 0, 0], ["O", "36f", 0.0196, 0.1675, 0.3926]], "relaxed_in": "r²SCAN+U (U = 2.4 eV on Ni)", "starting_structure": "a guess, made by putting other elements into another crystal's structure, and relaxing or resizing it with learned potentials"}, "values": {"filled_shells": {"Zn 3d": {"electrons_per_atom": 9.9, "centre_eV": -4.57, "lower_mark_eV": -5.1, "upper_mark_eV": -2.7}, "Ni 3d": {"electrons_per_atom": 8.0, "centre_eV": -3.66, "lower_mark_eV": -5.1, "upper_mark_eV": -1.2}, "O 2p": {"electrons_per_atom": 5.2, "centre_eV": -1.94, "lower_mark_eV": -4.5, "upper_mark_eV": -0.4}}, "shares_within_0.3_eV_of_the_valence_band_top_percent": {"O 2p": 85, "Zn 3d": 8, "Sr 4d": 3, "Ni 3d": 2, "the rest": 2}, "shares_within_0.3_eV_of_the_conduction_band_bottom_percent": {"O 2p": 46, "Ni 3d": 45, "Sr 4d": 4, "the rest": 5}, "shares_of_the_highest_filled_state_percent": {"O 2p": 85, "Zn 3d": 8, "Sr 4d": 2, "Ni 3d": 2, "the rest": 2}, "shares_of_the_lowest_empty_state_percent": {"Ni 3d": 47, "O 2p": 43, "Sr 4d": 6, "the rest": 5}}, "ground_state": {"method": "r²SCAN+U", "program": "our DFT code", "energy_above_hull_meV_per_atom": 0, "magnetic_order": "none"}, "run_times": {"this_property": ["Our DFT code, r²SCAN+U single point with density of states, 2 runs (22 atoms, 4×4×4 k-mesh, 9×9×9 k-mesh for the density of states): 19 to 24 s each on 16 vCPUs (AMD EPYC).", "Of these, the runs added for the analysis of the shells (methods run: r²SCAN+U) used 6.4 vCPU-minutes.", "Of these, the runs added for the analysis of the band edges (methods run: r²SCAN+U) used 5.1 vCPU-minutes.", "A calculation may also rest on runs that weren't added for it."]}}